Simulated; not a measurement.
{"formula": "ZnBeSe2", "space_group": "I-42d", "property": "point defect", "of": {"defect": "Zn on Be's site"}, "method": {"name": "DD-RSH-CAM supercell at one k-point, with the atoms held where r²SCAN left them after a search in PBEsol, and corrected for its size", "program": "VASP 6.6.1, with our DFT code for the band gap and the permittivities, and pydefect 0.10.1 for the correction", "known_error": "This sort of defect wasn't checked systematically, but donors' levels deeper than 0.1 eV were 0.4 eV from measured ones on average, and anion vacancies' 0.2 eV."}, "notes": ["Charges from +2 to −2 were calculated, in a supercell of 48 atoms whose images lie 10.1 Å apart. There, at one mean-value k-point, away from Γ, VASP relaxed 16 defect structures with PBEsol, and then, with r²SCAN, the best at each charge that the defect held. A relaxation stops, often at its first step in the second functional, once it is predicted to gain under 4 meV more in the first or 8 meV in the second, and that gain is counted. One that runs out of steps may have up to 50 meV left. The size correction (after Kumagai and Oba) uses a static permittivity of 8.6 to 8.7 by axis.", "An electron that might trap itself beside it wasn't sought. Only the nearest neighbours are listed, so longer bonds may be left out.", "The remaining notes are on the crystal's structure and ground state.", "The gap in r²SCAN is typically 20 to 30% too narrow, by our tests."], "values": {"host_band_gap_eV": 4.04, "stable_charges": [0], "transition_levels": []}, "structure": {"cell": {"a": 5.434, "c": 10.711}, "sites": [["Zn", "4a", 0, 0, 0], ["Be", "4b", 0, 0, 0.5], ["Se", "8d", 0.2815, 0.25, 0.125]], "relaxed_in": "r²SCAN", "starting_structure": "a calculated one, made by putting other elements into a structure from the Materials Project or the Crystallography Open Database and relaxing it with the learned potential PET-OMat"}, "ground_state": {"method": "r²SCAN", "program": "our DFT code", "energy_above_hull_meV_per_atom": 10, "magnetic_order": "none"}, "notes_on_the_results": {"notes": ["VASP then ran DD-RSH-CAM on two of the defect's structures and on the perfect cell, with the atoms held. Those are the states that were stable in r²SCAN or might become so, and the hybrid hasn't tested any other charge. The valence-band top is the perfect cell's highest level, moved by r²SCAN's step from its k-point to the true top, and the gap of 4.0 eV is DD-RSH-CAM's by our DFT code. DD-RSH-CAM's share of exact exchange falls from 100% at short range to 17% at long range, which is the inverse of the crystal's electronic permittivity, and is half way between at 0.4 Å.", "The defect is neutral at every Fermi level, with no level found in the gap. No positive state was found to be stable in the gap. No negative state was found to be stable in the gap (though the crossing (0/−2) lies only 0.21 eV inside the conduction band).", "Counting from the valence-band top, the study from r²SCAN's energies, in HSE06's gap of 3.6 eV, has no level in the gap.", "At a charge of 0, it has 4 Se at 2.41 Å, where Be had 4 Se at 2.25 Å."]}, "run_times": {"this_property": ["Our DFT code, r²SCAN DFPT permittivity and Born charges with their ground state (8 atoms, 75 k-points, further k-points of its own for the field's response): 22 s on 4 vCPUs (AMD EPYC).", "Our DFT code, RPA@r²SCAN dielectric matrix at one q-point with its ground state (8 atoms, 4 k-points, 660 empty bands, 150 eV screening cutoff): 8 s on 16 vCPUs (AMD EPYC).", "Our DFT code, DD-RSH-CAM single point (8 atoms, 32 k-points): 19 s on 16 vCPUs (AMD EPYC).", "Our DFT code, DD-RSH-CAM's screened stand-in single point with band energies (8 atoms, 32 k-points, bands at 1 k-point): 32 s on 16 vCPUs (AMD EPYC).", "Our DFT code, r²SCAN single point (8 atoms, 75 k-points): 7 s on 4 vCPUs (AMD EPYC).", "Our DFT code, HSE06 single point with band energies (8 atoms, 32 k-points, bands at 1 k-point): 26 s on 16 vCPUs (AMD EPYC).", "Our DFT code, r²SCAN single point with band energies (8 atoms, 147 k-points, bands at 4 k-points): 8 s on 4 vCPUs (AMD EPYC).", "Our DFT code, r²SCAN DFPT Γ-point phonons, permittivity and Born charges with their ground state (8 atoms, 75 k-points, further k-points of its own for the field's response): 17 s on 16 vCPUs (AMD EPYC).", "pydefect, finite-size charge corrections, 15 runs: 2 to 3 s each on 4 vCPUs, summing to 31 s.", "Its runs, timed or not, include those on the perfect crystal, and the semilocal search for the defect's structures."]}}